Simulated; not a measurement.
{"formula": "C7H7IO2", "space_group": "P2_1", "property": "orbital make-up of the electronic states", "method": {"name": "r²SCAN+rVV10, with Löwdin's projections of the states", "program": "our DFT code", "known_error": "In our tests on 61 crystals, our DFT code and VASP agreed within 0.05 eV on a centre and 1 point on a share nine times in ten, but another choice of orbitals often changes a share by 10 to 60% of itself, and typically moves a centre by 0.1 eV, or by 0.3 for an early metal's d and 0.7 for a metal's p."}, "notes": ["Our DFT code projects the states on free atoms' orbitals, made orthogonal by Löwdin's method, and our own script averages over energy, so counts and shares are approximate.", "A shell's centre is the mean energy of the middle 80% of its filled states, over all its element's atoms, and its marks are the means around their 10% and 90% points. Its count includes its share of the bonds, so a formally empty shell has one too.", "What a shell has below the lowest energy that is counted, as in the 2s bands of N, O and F, is left out, so its count can be short.", "Energies are from the valence-band top, and states are counted down to −12 eV. A shell may have gaps between its marks, so its centre is a mean and needn't be a level. Weight in a distant band can pull a mark far out, and the centre too.", "The shares of the highest filled and the lowest empty state are means over any states that are degenerate with them. Those within 0.3 eV can differ, since a flatter band nearby can outweigh that state.", "The rest of the states lies in shells that aren't named, such as most elements' outer s, or in no orbital, as between the atoms.", "These states are calculated without spin–orbit coupling, which would split I 5p.", "The remaining notes are on the crystal's structure and ground state.", "In a crystal of molecules, the gap in r²SCAN+rVV10 was typically 35 to 45% narrower than by G₀W₀ in our tests."], "structure": {"cell": {"a": 7.428, "b": 5.745, "c": 8.747, "beta": 102.15}, "sites": [["C", "2a", 0.0101, 0, 0.166], ["C", "2a", 0.0504, 0.9369, 0.6795], ["C", "2a", 0.1358, 0.3572, 0.3063], ["C", "2a", 0.1625, 0.1593, 0.233], ["C", "2a", 0.1768, 0.5524, 0.8013], ["C", "2a", 0.2066, 0.8136, 0.7854], ["C", "2a", 0.3326, 0.4403, 0.9186], ["H", "2a", 0.1704, 0.4728, 0.6858], ["H", "2a", 0.2176, 0.8925, 0.9013], ["H", "2a", 0.2983, 0.1035, 0.221], ["H", "2a", 0.3081, 0.2547, 0.9292], ["H", "2a", 0.3328, 0.8501, 0.7446], ["H", "2a", 0.3457, 0.5204, 0.0338], ["H", "2a", 0.4628, 0.4613, 0.8809], ["O", "2a", 0.0414, 0.8266, 0.095], ["O", "2a", 0.0728, 0.0953, 0.5934], ["I", "2a", 0.3532, 0.5757, 0.4095]], "relaxed_in": "r²SCAN+rVV10", "starting_structure": "a measured one from the Crystallography Open Database"}, "values": {"filled_shells": {"C 2p": {"electrons_per_atom": 2.7, "centre_eV": -4.87, "lower_mark_eV": -8.9, "upper_mark_eV": -1.7}, "H 1s": {"electrons_per_atom": 0.7, "centre_eV": -4.89, "lower_mark_eV": -9.7, "upper_mark_eV": -2.5}, "O 2p": {"electrons_per_atom": 4.6, "centre_eV": -3.29, "lower_mark_eV": -6.6, "upper_mark_eV": -0.3}, "I 5p": {"electrons_per_atom": 4.9, "centre_eV": -1.48, "lower_mark_eV": -4.4, "upper_mark_eV": -0.3}}, "shares_within_0.3_eV_of_the_valence_band_top_percent": {"O 2p": 48, "I 5p": 24, "C 2p": 22, "H 1s": 3, "the rest": 3}, "shares_within_0.3_eV_of_the_conduction_band_bottom_percent": {"C 2p": 66, "O 2p": 25, "I 5p": 3, "H 1s": 2, "the rest": 3}, "shares_of_the_highest_filled_state_percent": {"I 5p": 38, "O 2p": 37, "C 2p": 20, "H 1s": 2, "the rest": 2}, "shares_of_the_lowest_empty_state_percent": {"C 2p": 67, "O 2p": 24, "I 5p": 3, "H 1s": 2, "the rest": 3}}, "ground_state": {"method": "r²SCAN+rVV10", "program": "our DFT code", "energy_above_hull_meV_per_atom": 245, "magnetic_order": "none"}, "run_times": {"this_property": ["Our DFT code, r²SCAN+rVV10 single point with density of states (34 atoms, 60 k-points, 560-point k-mesh for the density of states): 2.7 min on 16 vCPUs (Intel Xeon)."]}}